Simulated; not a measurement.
{"material": "ZrO2 with Mg on 3.12% of the cation sites and Ta on 6.25% of the cation sites, stress-free", "series": ["Fluorite oxides with 1 Mg on cation sites and 2 Ta on cation sites, in a cell of 32 formula units, stress-free: the host changes", "ZrO2 with 1 X on cation sites and 2 Ta on cation sites, in a cell of 32 formula units, stress-free: the element X changes", "ZrO2 with n Mg on cation sites and 2n Ta on cation sites, in a cell of 32 formula units, stress-free: the number n changes"], "method": "Plane-wave PAW DFT in our DFT code, with static nuclei, in a neutral periodic cell of 32 formula units, Zr29Ta2MgO64. Structures were searched with the learned potential PET-MAD, which also proposed the steps, and relaxed on r²SCAN+rVV10's forces at the k-point (¼, ¼, ¼). Values in r²SCAN, PBEsol and LDA are each relaxed again in that functional, on its own lattice, and HSE06's are single points on the r²SCAN+rVV10 structures. Energies, gaps and charges are taken on four k-points that include Γ, after a search for lower electronic states, which also tries spin in the main method, and in the others if the gap is narrow. A gap is between the last filled and the first empty level there, a defect's included. The smooth cutoff is centred at 570 eV, or 510 eV in HSE06. The cell's edges are free and its angles held, but for the monoclinic phase's own. The polar phase's long axis is a, its polar and spacer layers alternate along b, and its polar axis is c. Space groups are those of the pure oxides. Each phase was tested for a plateau by relaxing its atoms further, towards 0.001 eV/Å, and then its cell if they moved, and any fall of over 0.5 meV per formula unit was kept. The cations are in one fixed quasi-random arrangement. Coordinations are Hoppe's effective ones, with their weighted bond lengths. The search for the tetragonal phase leans against forms in which Hf and Zr lose their eighth bond, and of two searches for a sevenfold phase, one that keeps it whole is preferred to one that half collapses. Two cells' levels are lined up by the mean electrostatic potential at their O atoms. There is no vibrational, surface or interface energy.", "known_errors": ["The checks against measurements give mean differences, for r²SCAN+rVV10 unless another method is named. Our marks were set beforehand. A value's is in brackets, and changes between compositions or stresses have to be within 50% of their size, with 80% going the right way.", "The polar phase's lattice constants, against measured ones of HfO2 with Ce, Y or Zr and of ZrO2: 0.6% off on 16 values (mark 1%). This met our marks.", "The HSE06 gap, against a film of Hf0.5Zr0.5O2: 6% too high on 1 value (mark 10%). This met our marks.", "The tetragonal phase's energy over the monoclinic's at 0 K, against the heats of that change in hot HfO2 and ZrO2: 28% too high on 2 values (mark 30%); the change is 98% off. This missed our marks.", "Whether the dopants with which one lab found a high remanent polarisation (Y, La, Sr, Ba, Nd, Sm and Er) favour polar over monoclinic HfO2, at 6.25%, more than those with a low one (Al, Ga, In, Mg, Co and Ni): 42 of 42 pairs go the right way. This met our marks. The order within either group wasn't tested.", "Which way HfO2's phases move with more Y, Sr, Ba, Mg or Ce, against experiment: 5 of 6 go the right way. This met our marks. The wrong one is Mg's.", "Other dopants weren't checked, nor the effects of vacancies or strain.", "VASP's r²SCAN+rVV10 differs by 6% on 23 energies (of 36 meV per formula unit on average).", "In undoped crystals, on 33 energies (of 47 meV per formula unit on average), the differences from the RPA are 6% for r²SCAN+rVV10, 33% for r²SCAN, 13% for PBEsol, 35% for LDA and 50% for HSE06.", "A doped cell's stress-free phases are searched twice, the second time harder. So a lower form may remain.", "Another quasi-random arrangement of the dopants changed 84 energies between phases by 24% on average, and 28 meV per formula unit at most."], "energy_over_the_polar_phase_meV_per_formula_unit": {"monoclinic (P2₁/c)": {"r²SCAN+rVV10": -33.4, "r²SCAN": -49.2, "PBEsol": -51.3, "LDA": -38.4, "HSE06": -60.8, "methods_agree_on_the_sign": "yes"}, "antipolar orthorhombic (Pbca)": {"r²SCAN+rVV10": -13.2, "r²SCAN": -9.0, "PBEsol": -10.8, "LDA": -13.0, "HSE06": -6.5, "methods_agree_on_the_sign": "yes"}, "tetragonal (P4₂/nmc)": {"r²SCAN+rVV10": 26.7, "r²SCAN": 28.8, "PBEsol": 26.7, "LDA": 13.3, "HSE06": 30.5, "methods_agree_on_the_sign": "yes"}}, "lowest_of_these": {"r²SCAN+rVV10": "monoclinic", "r²SCAN": "monoclinic", "PBEsol": "monoclinic", "LDA": "monoclinic", "HSE06": "monoclinic"}, "r²SCAN+rVV10_over_the_polar_phase_in_two_other_quasi_random_arrangements_searched_once_meV_per_formula_unit": [{"monoclinic": -34.1, "antipolar": -12.1, "tetragonal": 23.3}, {"monoclinic": -35.3, "antipolar": -11.8, "tetragonal": 25.3}], "changes": {"from": "ZrO2, stress-free", "the monoclinic (P2₁/c) phase's energy over the polar phase's, in meV per formula unit": {"r²SCAN+rVV10": 0.8, "r²SCAN": 1.2, "PBEsol": 1.4, "LDA": 1.1, "HSE06": 1.9, "methods_agree_on_the_sign": "too close to tell"}, "the antipolar orthorhombic (Pbca) phase's energy over the polar phase's, in meV per formula unit": {"r²SCAN+rVV10": 0.6, "r²SCAN": 1.0, "PBEsol": 0.4, "LDA": 0.2, "HSE06": 0.9, "methods_agree_on_the_sign": "too close to tell"}, "the tetragonal (P4₂/nmc) phase's energy over the polar phase's, in meV per formula unit": {"r²SCAN+rVV10": -0.1, "r²SCAN": -1.6, "PBEsol": 0.7, "LDA": 3.2, "HSE06": -1.2, "methods_agree_on_the_sign": "too close to tell"}, "the polar phase's gap, in eV": {"r²SCAN+rVV10": -0.29, "r²SCAN": -0.28, "PBEsol": -0.26, "LDA": -0.29, "HSE06": -0.3, "methods_agree_on_the_sign": "yes"}, "the polar phase's last filled and first empty levels, in eV": {"HSE06": [0.08, -0.22]}}, "phases": {"polar orthorhombic (Pca2₁)": {"search": "PET-MAD relaxed 51 starts, of which 51 kept this phase, and r²SCAN+rVV10 refined 2.", "r²SCAN+rVV10": {"a_b_c_A": [5.26, 5.043, 5.071], "volume_per_cation_site_A3": 33.63, "by_element": {"Ta": {"coordination": 6.6, "bond_A": 2.045, "bader_charge_e": 3.04}, "Zr": {"coordination": 6.7, "bond_A": 2.143, "bader_charge_e": 2.69}, "Mg": {"coordination": 6.3, "bond_A": 2.165, "bader_charge_e": 1.78}, "O": {"coordination": 3.4, "bond_A": 2.135, "bader_charge_e": -1.34}}, "mean_anion_shifts_from_fluorite_A": {"tetragonal_along_a": 0.358, "polar_along_c": 0.283, "antipolar_along_c": 0.282}, "rms_shift_from_the_pure_phase_A": 0.06}, "r²SCAN": {"a_b_c_A": [5.277, 5.055, 5.086]}, "PBEsol": {"a_b_c_A": [5.248, 5.035, 5.06]}, "LDA": {"a_b_c_A": [5.203, 5.0, 5.02]}, "gap_eV": {"r²SCAN+rVV10": 4.11, "r²SCAN": 4.12, "PBEsol": 3.61, "LDA": 3.61, "HSE06": 5.22}}, "monoclinic (P2₁/c)": {"search": "PET-MAD relaxed 51 starts, of which 51 kept this phase, and r²SCAN+rVV10 refined 2.", "r²SCAN+rVV10": {"a_b_c_A": [5.279, 5.111, 5.215], "angles_deg": [90.0, 90.0, 99.1], "volume_per_cation_site_A3": 34.73, "by_element": {"Ta": {"coordination": 6.7, "bond_A": 2.047, "bader_charge_e": 3.04}, "Zr": {"coordination": 6.7, "bond_A": 2.139, "bader_charge_e": 2.68}, "Mg": {"coordination": 6.3, "bond_A": 2.164, "bader_charge_e": 1.78}, "O": {"coordination": 3.4, "bond_A": 2.133, "bader_charge_e": -1.34}}}, "r²SCAN": {"a_b_c_A": [5.321, 5.137, 5.207], "angles_deg": [90.0, 90.0, 99.4]}, "PBEsol": {"a_b_c_A": [5.286, 5.113, 5.195], "angles_deg": [90.0, 90.0, 99.6]}, "LDA": {"a_b_c_A": [5.231, 5.069, 5.165], "angles_deg": [90.0, 90.0, 99.5]}, "gap_eV": {"r²SCAN+rVV10": 3.99, "r²SCAN": 3.98, "PBEsol": 3.45, "LDA": 3.46, "HSE06": 5.06}, "last_filled_and_first_empty_levels'_shifts_from_the_polar_phase_eV": {"HSE06": [-0.02, -0.17]}}, "antipolar orthorhombic (Pbca)": {"search": "PET-MAD relaxed 51 starts, of which 51 kept this phase, and r²SCAN+rVV10 refined 2.", "r²SCAN+rVV10": {"a_b_c_A": [5.245, 5.017, 5.072], "volume_per_cation_site_A3": 33.36, "by_element": {"Ta": {"coordination": 6.7, "bond_A": 2.05, "bader_charge_e": 3.04}, "Zr": {"coordination": 6.8, "bond_A": 2.147, "bader_charge_e": 2.69}, "Mg": {"coordination": 6.6, "bond_A": 2.182, "bader_charge_e": 1.78}, "O": {"coordination": 3.4, "bond_A": 2.138, "bader_charge_e": -1.34}}}, "r²SCAN": {"a_b_c_A": [5.254, 5.03, 5.086]}, "PBEsol": {"a_b_c_A": [5.235, 5.008, 5.061]}, "LDA": {"a_b_c_A": [5.197, 4.972, 5.02]}, "gap_eV": {"r²SCAN+rVV10": 4.07, "r²SCAN": 4.06, "PBEsol": 3.56, "LDA": 3.57, "HSE06": 5.17}, "last_filled_and_first_empty_levels'_shifts_from_the_polar_phase_eV": {"HSE06": [-0.07, -0.12]}}, "tetragonal (P4₂/nmc)": {"search": "PET-MAD relaxed 51 starts, of which 51 kept this phase, and r²SCAN+rVV10 refined 5.", "r²SCAN+rVV10": {"a_b_c_A": [5.201, 5.07, 5.071], "volume_per_cation_site_A3": 33.43, "by_element": {"Ta": {"coordination": 4.7, "bond_A": 1.955, "bader_charge_e": 3.01}, "Zr": {"coordination": 6.7, "bond_A": 2.153, "bader_charge_e": 2.7}, "Mg": {"coordination": 5.4, "bond_A": 2.113, "bader_charge_e": 1.77}, "O": {"coordination": 3.2, "bond_A": 2.137, "bader_charge_e": -1.34}}, "rms_shift_from_the_pure_phase_A": 0.1, "share_of_Hf_and_Zr_with_eight_bonds_of_those_that_vacancies_allow": 1}, "r²SCAN": {"a_b_c_A": [5.228, 5.081, 5.081]}, "PBEsol": {"a_b_c_A": [5.179, 5.059, 5.06]}, "LDA": {"a_b_c_A": [5.106, 5.023, 5.025]}, "gap_eV": {"r²SCAN+rVV10": 4.41, "r²SCAN": 4.42, "PBEsol": 3.91, "LDA": 3.92, "HSE06": 5.55}, "last_filled_and_first_empty_levels'_shifts_from_the_polar_phase_eV": {"HSE06": [-0.18, 0.14]}}, "non-polar orthorhombic (Pbcn)": {"search": "PET-MAD relaxed 51 starts, of which 50 kept this phase, and r²SCAN+rVV10 refined 2.", "not_found": "In r²SCAN+rVV10 it relaxed to a structure nearer to the tetragonal phase. It ended 0.10 Å rms from the pure tetragonal phase, with 0 atoms over 0.7 Å from its sites, and 4% of the way to the polar phase. That end lies at +26.7 meV per formula unit from the polar phase."}}, "r²SCAN+rVV10_structure_of_the_polar_phase": {"cell_A": [[10.52, 0.0, 0.0], [0.0, 10.087, 0.0], [0.0, 0.0, 10.142]], "fractional_positions": {"Ta": "0.0175 0.0088 0.0006; 0.5149 0.5115 0.4959", "Zr": "0.0155 0.0084 0.5006; 0.9873 0.2439 0.2489; 0.9831 0.2430 0.7512; 0.0191 0.5087 0.0037; 0.0184 0.5089 0.4961; 0.9885 0.7383 0.2478; 0.9861 0.7395 0.7476; 0.2358 0.0093 0.2513; 0.2356 0.0064 0.7526; 0.2676 0.2489 0.0081; 0.2629 0.2437 0.5028; 0.2328 0.5075 0.7480; 0.2636 0.7363 0.0039; 0.2658 0.7368 0.4927; 0.5140 0.0086 0.9992; 0.5142 0.0097 0.4992; 0.4829 0.2444 0.2481; 0.4836 0.2429 0.7497; 0.5138 0.5108 0.0005; 0.4828 0.7396 0.2484; 0.4823 0.7420 0.7490; 0.7343 0.0073 0.2495; 0.7337 0.0084 0.7494; 0.7650 0.2420 0.9982; 0.7646 0.2407 0.4988; 0.7364 0.5070 0.2491; 0.7343 0.5100 0.7491; 0.7641 0.7424 0.0019; 0.7674 0.7423 0.4992", "Mg": "0.2319 0.5019 0.2591", "O": "0.1337 0.1396 0.1232; 0.1154 0.1445 0.3764; 0.1344 0.1442 0.6291; 0.1074 0.1368 0.8802; 0.0672 0.4058 0.1760; 0.1821 0.4082 0.4395; 0.0626 0.4113 0.6817; 0.1820 0.4078 0.9251; 0.1286 0.6487 0.1228; 0.1184 0.6453 0.3750; 0.1342 0.6449 0.6243; 0.1162 0.6451 0.8739; 0.0622 0.9143 0.1734; 0.1827 0.9095 0.4289; 0.0656 0.9105 0.6827; 0.1792 0.9134 0.9385; 0.3854 0.1037 0.1276; 0.3661 0.1114 0.3770; 0.3842 0.1037 0.6281; 0.3628 0.1099 0.8779; 0.3204 0.3397 0.1810; 0.4388 0.3480 0.4391; 0.3145 0.3376 0.6843; 0.4357 0.3414 0.9302; 0.3888 0.6138 0.1199; 0.3756 0.5978 0.3770; 0.3878 0.6009 0.6196; 0.3645 0.6053 0.8719; 0.3139 0.8401 0.1836; 0.4315 0.8410 0.4288; 0.3138 0.8368 0.6792; 0.4292 0.8435 0.9262; 0.6350 0.1438 0.1250; 0.6160 0.1459 0.3759; 0.6327 0.1444 0.6252; 0.6161 0.1439 0.8745; 0.5688 0.4112 0.1804; 0.6786 0.4151 0.4360; 0.5613 0.4142 0.6721; 0.6833 0.4102 0.9271; 0.6368 0.6441 0.1266; 0.6135 0.6399 0.3775; 0.6309 0.6420 0.6209; 0.6147 0.6455 0.8746; 0.5664 0.9085 0.1783; 0.6820 0.9088 0.4292; 0.5665 0.9092 0.6793; 0.6833 0.9094 0.9298; 0.8902 0.1021 0.1205; 0.8652 0.1047 0.3745; 0.8825 0.1069 0.6254; 0.8682 0.1008 0.8783; 0.8143 0.3356 0.1814; 0.9292 0.3418 0.4284; 0.8125 0.3386 0.6826; 0.9314 0.3406 0.9300; 0.8826 0.6034 0.1256; 0.8665 0.6073 0.3742; 0.8835 0.6051 0.6246; 0.8656 0.6125 0.8753; 0.8164 0.8385 0.1824; 0.9345 0.8402 0.4319; 0.8161 0.8388 0.6816; 0.9372 0.8505 0.9359"}}, "run_times": ["one phase's search with PET-MAD, and its r²SCAN+rVV10 relaxations in our DFT code, 20 runs (96 atoms): 130 to 683 s each on 8 vCPUs (AMD EPYC, AMD EPYC 9755, Intel Xeon).", "tighter r²SCAN+rVV10 relaxations of the phases in our DFT code, 12 runs (96 atoms): 51 to 89 s each on 8 vCPUs (AMD EPYC 9755).", "r²SCAN+rVV10 single points in our DFT code, with a search for lower electronic states and Bader charges (96 atoms): 1,542 s on 8 vCPUs (AMD EPYC 9755).", "the phases, bands and saddle relaxed again in r²SCAN, in our DFT code, with steps from PET-MAD (96 atoms): 1,965 s on 8 vCPUs (AMD EPYC 9755).", "tighter r²SCAN relaxations of the phases in our DFT code (96 atoms): 231 s on 8 vCPUs (AMD EPYC 9755).", "r²SCAN single points in our DFT code, with a search for lower electronic states (96 atoms): 838 s on 8 vCPUs (AMD EPYC 9755).", "the phases, bands and saddle relaxed again in PBEsol, in our DFT code, with steps from PET-MAD (96 atoms): 1,521 s on 8 vCPUs (AMD EPYC 9755).", "tighter PBEsol relaxations of the phases in our DFT code (96 atoms): 129 s on 8 vCPUs (AMD EPYC 9755).", "PBEsol single points in our DFT code, with a search for lower electronic states (96 atoms): 137 s on 8 vCPUs (AMD EPYC 9755).", "the phases, bands and saddle relaxed again in LDA, in our DFT code, with steps from PET-MAD (96 atoms): 2,230 s on 8 vCPUs (AMD EPYC 9755).", "tighter LDA relaxations of the phases in our DFT code (96 atoms): 129 s on 8 vCPUs (AMD EPYC 9755).", "LDA single points in our DFT code, with a search for lower electronic states (96 atoms): 145 s on 8 vCPUs (AMD EPYC 9755).", "HSE06 single points in our DFT code, with a search for lower electronic states, 2 runs (96 atoms): 57 to 74 s each on one H100.", "r²SCAN+rVV10 single points in our DFT code, with a search for lower electronic states, 3 runs (96 atoms): 154 to 221 s each on 8 vCPUs (AMD EPYC 9755)."]}